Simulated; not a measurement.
{"formula": "RbTaOBr4", "space_group": "C2", "property": "one free layer's structure and bands, and the energy to peel it off the crystal", "method": {"name": "r²SCAN+rVV10, with HSE06 for the gap that is marked so", "program": "dft", "known_error": "In our tests its exfoliation energies lay within the wide scatter of measurements for three crystals and 35% under the one measurement for a fourth, the gaps of 11 monolayers were on average a fifth narrower than tunnelling spectra give on a substrate (which itself narrows them), and the ionisation energies of three dichalcogenides were within 0.15 eV of the usual values on a substrate, so that with the narrow gaps their affinities came out 0.4 to 0.6 eV too large, while wide-gap BN's ionisation energy was 1.5 eV too small. Those tests were all without HSE06."}, "notes": ["The layer's other figures leave out spin–orbit coupling.", "The shortest contact between the crystal's layers is Br–Br.", "The layer was relaxed with about 14 Å of vacuum between its images, keeping its symmetry, and wasn't tested for distortions or unstable vibrations. Its cell is converged to about 0.3% by its stress, with any steps made between relaxations in fixed cells.", "The space group and the ground state are the bulk crystal's, as are the sizes of the errors in the later notes, though their warnings about the method hold for the layer too.", "The remaining notes are on the crystal's structure and ground state.", "The gap of a halide in r²SCAN+rVV10 is typically 25 to 35% too narrow, by our tests.", "With spin–orbit coupling a gap in r²SCAN+rVV10 is usually too narrow, so it needn't be nearer the real one than the gap without."], "caution": "Some of these results are doubtful; see the notes after them.", "structure": {"free_layer": {"layer_group_in_its_standard_setting": "pm2m", "cell": {"a": 3.918, "b": 7.87, "gamma": 90.0}, "columns": ["element", "x", "y", "height_Å"], "atoms": [["Rb", 0.2308, 0.0, 0.0], ["Ta", 0.7688, 0.5, 0.0], ["O", 0.2349, 0.5, 0.0], ["Br", 0.7279, 0.2739, -1.816], ["Br", 0.7279, 0.7261, -1.816], ["Br", 0.7279, 0.2739, 1.816], ["Br", 0.7279, 0.7261, 1.816]], "relaxed_in": "r²SCAN+rVV10"}, "bulk_crystal": {"cell": {"a": 13.217, "b": 3.92, "c": 7.886, "beta": 108.11}, "sites": [["Rb", "2a", 0, 0, 0], ["Ta", "2b", 0, 0.4602, 0.5], ["O", "2b", 0, 0.9946, 0.5], ["Br", "4c", 0.1409, 0.5031, 0.3439], ["Br", "4c", 0.147, 0.5018, 0.8002]], "relaxed_in": "r²SCAN+rVV10", "starting_structure": "a calculated one from the Alexandria database"}}, "values": {"exfoliation_energy_meV_per_Å2": 13.8, "exfoliation_energy_meV_per_atom": 61, "layer_band_gap_eV": 2.56, "layer_gap_is_direct": true, "layer_valence_top_at": "Γ", "layer_conduction_bottom_at": "Γ", "layer_band_gap_hse06_eV": 3.32, "layer_band_gap_with_spin_orbit_eV": 2.51, "layer_ionisation_energy_eV": 7.36, "layer_electron_affinity_eV": 4.8, "layer_magnetic_order": "none", "layer_thickness_between_outermost_nuclei_Å": 3.63, "layer_strain_when_freed_percent": {"least": -0.2, "greatest": -0.1}, "layer_spacing_in_the_crystal_Å": 6.28, "shortest_contact_between_layers_Å": 3.71}, "ground_state": {"method": "r²SCAN+rVV10", "program": "dft", "energy_above_hull_meV_per_atom": 2, "magnetic_order": "none"}, "notes_on_the_results": {"notes": ["Where the edges lie is less sure than the gap, since other valleys may come close.", "In HSE06, by the DFT code, at the same positions and without spin–orbit coupling, the layer's gap is 3.32 eV, direct or nearly so. The crystal's gap in HSE06 is 3.28 eV.", "In the DFT code's r²SCAN+rVV10, the layer's gap is 2.51 eV with spin–orbit coupling and 2.56 eV without."]}, "run_times": {"this_property": ["r²SCAN+rVV10 single point, 9 runs (7 atoms): from 13 s (18 k-points, cell with vacuum) to 29 s (90 k-points) on 4 vCPUs (Intel Xeon), summing to 3.0 min.", "r²SCAN+rVV10 relaxation in a fixed cell, 4 runs (7 atoms, 18 k-points, cell with vacuum): from 22 s (5 steps) to 38 s (6 steps) on 4 vCPUs (Intel Xeon), summing to 2.2 min.", "r²SCAN+rVV10 single point with band energies, 2 runs (7 atoms, bands at 45 k-points, cell with vacuum): 8 s (16 k-points) and 16 s (18 k-points) on 16 vCPUs.", "r²SCAN+rVV10 single point with band energies, 4 runs (7 atoms, cell with vacuum): from 24 s (16 k-points, bands at 6 k-points) to 41 s (18 k-points, bands at 25 k-points) on 4 vCPUs (Intel Xeon), summing to 2.2 min.", "HSE06 single point with band energies (7 atoms, 24 k-points, bands at 1 k-point, cell with vacuum): 16 s on 32 vCPUs (Intel Xeon).", "HSE06 single point with band energies (7 atoms, 60 k-points, bands at 3 k-points): 12 s on 16 vCPUs (AMD EPYC).", "r²SCAN+rVV10+SOC single point with band energies (7 atoms, 12 k-points, bands at 12 k-points, cell with vacuum): 8 s on 16 vCPUs (AMD EPYC).", "Together these used 50 vCPU-minutes."]}}